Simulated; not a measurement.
{"formula": "La3IrAs", "space_group": "Cmcm", "property": "magnetic ground state among collinear orders", "method": {"name": "r²SCAN+rVV10", "program": "dft", "known_error": "On metals with no moment on V to Ni or in an f shell in our tests, it told rightly whether a magnet has a net moment or is an antiferromagnet in 4 of 7, gave moments to 7 of 18 that have no magnetic order, and made weak magnets' moments several times too large. Its competing phases and elements may have used any of our builds. Put on one zero, their energies agreed within 0.13 meV per atom in nine of ten, but about one magnetic run in fifty ended in another state."}, "notes": ["The moments are spins alone, and a site's is that within a sphere whose radius is about 0.4 of its atom's shortest bond.", "A label such as La1 counts that element's sites, in the structure's order.", "The values with spin–orbit coupling rest on a further run, with no atom moved and the spins started along c. All the others leave it out.", "The polarisation is averaged over about 0.1 eV."], "caution": "Some of these results are doubtful; see the notes after them.", "values": {"magnetic_order": "ferromagnetic", "kind_of_order_is_decided_in_this_method": false, "net_moment_μB_per_formula_unit": 0.33, "magnetisation_T": 0.026, "site_moments_μB": {"La1": 0.05}, "spin_polarisation_at_fermi_level_percent": 9, "with_spin_orbit": {"net_spin_moment_μB_per_formula_unit": 0.38}, "without_it_on_the_same_k_points": {"net_spin_moment_μB_per_formula_unit": 0.4}, "list_of_orders": [{"order": "parallel spins", "energy_meV_per_magnetic_atom": 0}, {"order": "no moments", "energy_meV_per_magnetic_atom": 15.6}]}, "structure": {"cell": {"a": 4.236, "b": 13.087, "c": 10.538}, "sites": [["La", "4c", 0, 0.0776, 0.25], ["La", "8f", 0, 0.3567, 0.0583], ["Ir", "4a", 0, 0, 0], ["As", "4c", 0, 0.7505, 0.25]], "relaxed_in": "r²SCAN+rVV10", "starting_structure": "a calculated one from the Open Quantum Materials Database"}, "ground_state": {"method": "r²SCAN+rVV10", "program": "dft", "energy_above_hull_meV_per_atom": 112}, "notes_on_the_results": {"notes": ["By their coarse meshes of k-points, the list's energies can be several meV off.", "The magnetic order is undecided, since no order with opposed spins was tried. The values are for parallel spins. DFT often gives a metal weak moments that the real one lacks, so this one's may not be real.", "This is the lowest state found from two collinear starts. The list's distances and energies, per magnetic atom, are from rougher runs with fewer k-points, on the structure relaxed from parallel spins. With the two compared states relaxed and with the full k-points, the best other state lies 10.3 meV per magnetic atom higher. Most of the moment lies outside the spheres of the atoms that count as magnetic, so these energies aren't couplings between those atoms' spins. The atoms that count as magnetic here are 1/3 of the La."]}}